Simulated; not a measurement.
{"material": "Fm-3m Rh(100) on Fm-3m Cu(100)", "family": "joints between two conductors", "design": {"substrate": "Cu", "film": "Rh", "fit": 1}, "method": "One abrupt interface between two stoichiometric slabs in vacuum, at 0 K, with the film strained to the substrate. Indices are on the axes of each space group's standard setting. Each crystal was relaxed beforehand in r²SCAN+rVV10 in VASP. The learned potential PET-MAD ranked its faces and endings, and with D3 chose the arrangement, and but for magnetic metals and some other magnets set the film's thinning and inner displacements and each slab's far face, which DFT holds as they are. r²SCAN+rVV10 in our DFT code (PAW, 480 eV, dipole correction) relaxed up to 6 Å on each side of the interface, and the same atoms of each slab alone, for up to three pairs of endings. The values are those of the pair with the highest work of separation less the cost of its two cuts, which is the potential's less what the bare slabs gain in DFT.", "check_against_measurements": {"summary": "The works were compared with published values for 30 pairs. The 6 pairs of solid elements, whose values rest on estimated surface energies, were 0.27 J/m² off (root mean square), but the 24 of a metal on a carbide, nitride or boride, mostly measured as liquid drops and then raised by 28% (the median by which the solid metals' calculated surface energies exceed their liquids' measured surface tensions), were 1.3 J/m² too high on average, and their differences hardly beat predicting none (1.15 against 1.26 J/m²). The work functions of 41 faces, nearly all of elements, were 0.31 eV off, and 0.11 eV too low on average. Works between other compounds, and the distance, are unchecked. About a fifth of the library was added after this comparison: most of its magnets, ordered alloys and semimetals, every crystal of over 24 atoms, and those with Pr, Nd or a noble gas.", "properties": {"work of separation": {"bar": "missed, with an error in a change of 1.18 J/m², against a bar of 0.45 and 1.44 for predicting no change", "least_change_taken_as_resolved": "1.45 J/m²"}, "contact potential": {"bar": "missed, with an error in a change of 0.41 eV, against a bar of 0.30 and 0.82 for predicting no change", "least_change_taken_as_resolved": "0.45 eV"}}}, "warnings": ["Nothing tests how far the two crystals would react in time, or whether this interface could be grown. Other faces, endings or oxygen contents can give very different values."], "substrate": {"formula": "Cu", "space_group": "Fm-3m", "lattice_lengths_A": [3.569, 3.569, 3.569], "face": "(100)", "cells_in_the_ending": 1, "outer_planes_before_relaxing": "Cu, Cu at 1.8 Å", "bare_work_function_eV": 4.56}, "film": {"formula": "Rh", "space_group": "Fm-3m", "lattice_lengths_A": [3.795, 3.795, 3.795], "face": "(100)", "cells_in_the_ending": 1, "outer_planes_before_relaxing": "Rh, Rh at 1.9 Å", "note": "The lattice lengths are the unstrained crystal's, and the bare levels the strained film's.", "bare_work_function_eV": 5.18}, "fit": "8 cells of Rh(100) on 9 of Cu(100), with [010] along [011], in 57.3 Å² and 119 atoms; the film is strained by −0.2% and −0.2% in the plane and +0.3% along its normal", "values": {"work_of_separation_J_per_m2": 3.95, "shortest_distance_across_A": 2.38, "contact_potential_eV": 0.62}, "standard_errors": {}, "definitions": {"work_of_separation_J_per_m2": "The energy to part the interface into two relaxed slabs, with the film still strained.", "shortest_distance_across_A": "The shortest distance between an atom of the substrate and one of the film.", "contact_potential_eV": "The film's work function less the substrate's, on the bare faces that join."}, "search": ["the learned potential PET-MAD, with D3's dispersion, relaxed 32 placings, and has a work of separation of 4.23 J/m² for this one"], "other_endings": [], "bonding": "shortest distance across 2.38 Å (Rh–Cu, the film's atom first); contacts within 1.17 times their covalent radii and 0.7 Å of both atoms' shortest: Rh–Cu 36.6 per nm² at 2.38–2.83 Å", "structure": {"cell_A": [[7.572, 0.0, 0.0], [0.0, 7.572, 0.0], [0.0, 0.0, 38.4]], "symbols": "Cu Cu Cu Cu Cu Cu Cu Cu Cu Cu Cu Cu Cu Cu Cu Cu Cu Cu Cu Cu Cu Cu Cu Cu Cu Cu Cu Cu Cu Cu Cu Cu Cu Cu Cu Cu Cu Cu Cu Cu Cu Cu Cu Cu Cu Cu Cu Cu Cu Cu Cu Cu Cu Cu Cu Cu Cu Cu Cu Cu Cu Cu Cu Rh Rh Rh Rh Rh Rh Rh Rh Rh Rh Rh Rh Rh Rh Rh Rh Rh Rh Rh Rh Rh Rh Rh Rh Rh Rh Rh Rh Rh Rh Rh Rh Rh Rh Rh Rh Rh Rh Rh Rh Rh Rh Rh Rh Rh Rh Rh Rh Rh Rh Rh Rh Rh Rh Rh Rh", "substrate_atoms": 63, "positions_from_the_learned_potential_A": [[0.0, 7.57, 7.25], [1.26, 1.26, 8.96], [0.0, 0.0, 10.74], [1.26, 1.26, 12.5], [0.0, 7.57, 14.26], [1.29, 1.28, 15.99], [7.56, 0.01, 17.57], [0.0, 2.52, 7.25], [1.26, 3.78, 8.96], [0.0, 2.52, 10.74], [1.26, 3.79, 12.5], [0.0, 2.53, 14.24], [1.23, 3.79, 16.03], [0.01, 2.42, 17.89], [0.0, 5.05, 7.25], [1.26, 6.31, 8.96], [0.0, 5.05, 10.74], [1.26, 6.31, 12.5], [0.0, 5.04, 14.24], [1.28, 6.29, 15.99], [0.0, 5.16, 17.9], [2.52, 7.57, 7.25], [3.79, 1.26, 8.96], [2.52, 0.0, 10.74], [3.79, 1.26, 12.5], [2.53, 7.57, 14.24], [3.79, 1.22, 16.03], [2.41, 7.57, 17.9], [2.52, 2.52, 7.25], [3.79, 3.78, 8.96], [2.52, 2.52, 10.74], [3.79, 3.79, 12.5], [2.52, 2.52, 14.24], [3.79, 3.79, 15.94], [2.57, 2.56, 17.69], [2.52, 5.05, 7.25], [3.79, 6.31, 8.96], [2.52, 5.05, 10.74], [3.79, 6.31, 12.5], [2.52, 5.05, 14.25], [3.78, 6.35, 16.04], [2.56, 5.01, 17.69], [5.05, 7.57, 7.25], [6.31, 1.26, 8.96], [5.05, 0.0, 10.74], [6.31, 1.26, 12.5], [5.04, 7.57, 14.24], [6.29, 1.29, 15.99], [5.15, 0.0, 17.89], [5.05, 2.52, 7.25], [6.31, 3.78, 8.96], [5.05, 2.52, 10.74], [6.31, 3.79, 12.5], [5.05, 2.52, 14.24], [6.35, 3.79, 16.03], [5.02, 2.56, 17.69], [5.05, 5.05, 7.25], [6.31, 6.31, 8.96], [5.05, 5.05, 10.74], [6.31, 6.31, 12.5], [5.05, 5.05, 14.24], [6.29, 6.29, 15.99], [5.01, 5.01, 17.69], [3.81, 3.79, 31.15], [3.8, 5.68, 29.34], [3.8, 0.0, 27.44], [3.8, 5.68, 25.55], [3.8, 0.0, 23.65], [3.8, 5.66, 21.72], [3.8, 0.0, 19.97], [0.02, 3.79, 31.15], [0.02, 5.68, 29.34], [0.02, 0.0, 27.44], [0.02, 5.68, 25.55], [0.02, 0.0, 23.68], [0.02, 5.69, 21.78], [0.02, 7.57, 19.96], [1.91, 1.89, 31.15], [1.91, 3.79, 29.34], [1.91, 5.68, 27.44], [1.91, 3.79, 25.55], [1.92, 5.67, 23.65], [1.93, 3.79, 21.72], [1.88, 5.71, 19.91], [3.81, 7.57, 31.15], [3.8, 1.89, 29.34], [3.8, 3.79, 27.44], [3.8, 1.89, 25.55], [3.8, 3.79, 23.63], [3.8, 1.91, 21.72], [3.8, 3.79, 19.74], [5.7, 1.89, 31.15], [5.7, 3.79, 29.34], [5.7, 5.68, 27.44], [5.7, 3.79, 25.55], [5.69, 5.67, 23.65], [5.68, 3.79, 21.71], [5.73, 5.72, 19.9], [0.02, 7.57, 31.15], [0.02, 1.89, 29.34], [0.02, 3.79, 27.44], [0.02, 1.89, 25.55], [0.02, 3.79, 23.65], [0.02, 1.88, 21.78], [0.02, 3.79, 19.97], [1.91, 5.68, 31.15], [1.91, 7.57, 29.34], [1.91, 1.89, 27.44], [1.91, 0.0, 25.55], [1.92, 1.9, 23.65], [1.9, 0.0, 21.79], [1.87, 1.86, 19.91], [5.7, 5.68, 31.15], [5.7, 7.57, 29.34], [5.7, 1.89, 27.44], [5.7, 0.0, 25.55], [5.69, 1.9, 23.65], [5.7, 0.0, 21.78], [5.73, 1.86, 19.9]], "relaxed_positions_A": [[0.0, 7.57, 7.25], [1.26, 1.26, 8.96], [0.0, 0.0, 10.74], [1.26, 1.26, 12.5], [0.0, 7.57, 14.29], [1.28, 1.28, 16.03], [7.57, 0.0, 17.63], [0.0, 2.52, 7.25], [1.26, 3.78, 8.96], [0.0, 2.52, 10.74], [1.26, 3.79, 12.5], [0.0, 2.53, 14.27], [1.23, 3.79, 16.07], [0.01, 2.43, 17.92], [0.0, 5.05, 7.25], [1.26, 6.31, 8.96], [0.0, 5.05, 10.74], [1.26, 6.31, 12.5], [0.0, 5.05, 14.27], [1.28, 6.29, 16.03], [0.0, 5.15, 17.92], [2.52, 7.57, 7.25], [3.79, 1.26, 8.96], [2.52, 0.0, 10.74], [3.79, 1.26, 12.5], [2.53, 7.57, 14.27], [3.79, 1.22, 16.07], [2.42, 7.57, 17.93], [2.52, 2.52, 7.25], [3.79, 3.78, 8.96], [2.52, 2.52, 10.74], [3.79, 3.79, 12.5], [2.52, 2.52, 14.28], [3.79, 3.79, 15.98], [2.56, 2.56, 17.75], [2.52, 5.05, 7.25], [3.79, 6.31, 8.96], [2.52, 5.05, 10.74], [3.79, 6.31, 12.5], [2.52, 5.05, 14.28], [3.78, 6.35, 16.07], [2.56, 5.01, 17.75], [5.05, 7.57, 7.25], [6.31, 1.26, 8.96], [5.05, 0.0, 10.74], [6.31, 1.26, 12.5], [5.04, 7.57, 14.27], [6.29, 1.28, 16.02], [5.14, 0.0, 17.92], [5.05, 2.52, 7.25], [6.31, 3.78, 8.96], [5.05, 2.52, 10.74], [6.31, 3.79, 12.5], [5.05, 2.52, 14.28], [6.35, 3.79, 16.07], [5.02, 2.56, 17.75], [5.05, 5.05, 7.25], [6.31, 6.31, 8.96], [5.05, 5.05, 10.74], [6.31, 6.31, 12.5], [5.05, 5.05, 14.28], [6.29, 6.29, 16.03], [5.01, 5.01, 17.75], [3.8, 3.78, 31.21], [3.8, 5.68, 29.39], [3.8, -0.0, 27.5], [3.8, 5.68, 25.6], [3.8, -0.0, 23.7], [3.8, 5.67, 21.77], [3.8, -0.0, 20.01], [0.02, 3.78, 31.21], [0.02, 5.68, 29.39], [0.02, -0.0, 27.5], [0.02, 5.68, 25.6], [0.02, -0.0, 23.74], [0.02, 5.69, 21.83], [0.02, 7.57, 20.02], [1.91, 1.89, 31.21], [1.91, 3.78, 29.39], [1.91, 5.68, 27.5], [1.91, 3.79, 25.6], [1.92, 5.67, 23.7], [1.92, 3.79, 21.77], [1.88, 5.71, 19.96], [3.8, 7.57, 31.21], [3.8, 1.89, 29.39], [3.8, 3.79, 27.5], [3.8, 1.89, 25.6], [3.8, 3.79, 23.67], [3.8, 1.9, 21.77], [3.8, 3.79, 19.81], [5.7, 1.89, 31.21], [5.69, 3.78, 29.39], [5.69, 5.68, 27.5], [5.69, 3.79, 25.6], [5.68, 5.67, 23.7], [5.68, 3.79, 21.77], [5.73, 5.71, 19.96], [0.02, 7.57, 31.21], [0.02, 1.89, 29.39], [0.02, 3.79, 27.5], [0.02, 1.89, 25.6], [0.02, 3.79, 23.7], [0.02, 1.88, 21.83], [0.02, 3.79, 20.01], [1.91, 5.68, 31.21], [1.91, 7.57, 29.39], [1.91, 1.89, 27.5], [1.91, -0.0, 25.6], [1.92, 1.9, 23.7], [1.9, -0.0, 21.83], [1.88, 1.86, 19.96], [5.7, 5.68, 31.21], [5.69, 7.57, 29.39], [5.69, 1.89, 27.5], [5.69, -0.0, 25.6], [5.68, 1.9, 23.7], [5.71, -0.0, 21.83], [5.73, 1.86, 19.96]], "largest_force_eV_per_A": 0.012}, "run_times": ["structure search with the learned potential PET-MAD and D3 (119 atoms): 149 s on 16 vCPUs (AMD EPYC).", "r²SCAN+rVV10 relaxation of a slab in our DFT code, 3 runs (56 to 119 atoms): 70 to 395 s each on 16 vCPUs (Intel Xeon).", "r²SCAN+rVV10 single point of a slab in our DFT code, 3 runs (56 to 119 atoms): 52 to 361 s each on 16 vCPUs (AMD EPYC, Intel Xeon)."]}